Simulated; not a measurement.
{"formula": "CaSn(BO3)2", "space_group": "R-3", "property": "point defect", "of": {"defect": "Sn on Ca's site"}, "method": {"name": "r²SCAN supercell at one k-point, searched from several starting structures in PBEsol, relaxed in VASP, given its energies by single points in our DFT code, corrected for its size, and set against HSE06's band edges", "program": "VASP 6.6.1 for the supercells' structures, with our DFT code for their energies, our DFT code for the band edges and the permittivity, and pydefect 0.10.1 for the correction", "known_error": "This sort of defect wasn't checked systematically, but donors' levels deeper than 0.1 eV were 0.4 eV from measured ones on average, and anion vacancies' 0.6 eV; formation energies were 0.5 eV off for Schottky and Frenkel pairs, nearly all in halides, and a like calculation of neutral oxygen vacancies was 0.8 eV off. All those tests but the oxygen vacancies' had VASP's energies for the supercells, and not our DFT code's. The cells weren't relaxed again in our DFT code, which would usually change the energies only slightly. A capture's relaxation and emission peak are more sensitive to that."}, "notes": ["Charges from +2 to 0 were calculated, in a supercell of 80 atoms whose images lie 9.7 Å apart. There, at one mean-value k-point, away from Γ, VASP relaxed ten defect structures with PBEsol, and then, with r²SCAN, the best at each charge that the defect held. A relaxation stops, often at its first step in the second functional, once it is predicted to gain under 4 meV more in the first or 8 meV in the second, and that gain is counted. One that runs out of steps may have up to 50 meV left. The size correction (after Kumagai and Oba) uses a static permittivity of 7.6 to 9.0 by axis.", "The remaining notes are on the crystal's structure and ground state.", "The gap in r²SCAN is typically 20 to 30% too narrow, by our tests."], "caution": "Some of these results are doubtful; see the notes after them.", "structure": {"cell": {"a": 4.868, "c": 16.104}, "sites": [["Ca", "3a", 0, 0, 0], ["Sn", "3b", 0, 0, 0.5], ["B", "6c", 0, 0, 0.2396], ["O", "18f", 0.0292, 0.7331, 0.2419]], "relaxed_in": "r²SCAN", "starting_structure": "a measured one from the Crystallography Open Database"}, "values": {"host_band_gap_eV": 5.88, "stable_charges": [2, 0], "further_charges_may_be_stable": true, "transition_levels": [{"charges": "+2/0", "above_valence_band_eV": 2.97, "below_conduction_band_eV": 2.91}], "formation_energy_with_fermi_level_at_valence_band_top_eV": {"+2": -5.14, "+1": -2.04, "0": 0.8}, "formation_energy_with_fermi_level_in_mid_gap_eV": 0.74, "growth_for_these_energies": {"favours_the_defect": "most", "chemical_potentials_from_elements_at_0_K_eV": {"Sn": -0.08, "Ca": -5.07}, "in_equilibrium_with": ["solid SnO₂ from the Materials Project", "solid Ca₂B₆O₁₁ from the Materials Project", "solid Sn₃B₄O₉ from OQMD"]}, "opposite_growth": {"chemical_potentials_from_elements_at_0_K_eV": {"Sn": -3.53, "Ca": -5.91}, "in_equilibrium_with": ["O₂ gas at 1000 K and 1 bar", "solid Ca₂B₂O₅ from the Materials Project"], "adds_to_formation_energy_eV": 2.61}, "capture_of_a_carrier": {"charge_before": 1, "captures": "electron", "zero_phonon_line_eV": 3.04, "relaxation_energy_eV": 1.18, "mean_phonon_energy_meV": 66, "huang_rhys_factor": 17.9, "classical_barrier_to_nonradiative_capture_eV": 0.73, "emission_peak_if_radiative_eV": 1.86, "emission_width_at_300_K_eV": 0.71}}, "ground_state": {"method": "r²SCAN", "program": "our DFT code", "energy_above_hull_meV_per_atom": 0, "magnetic_order": "none"}, "notes_on_the_results": {"notes": ["Aligned by the mean electrostatic potential, HSE06's valence-band top lies 0.85 eV below r²SCAN's, and its conduction-band bottom 0.27 eV above r²SCAN's, whose gap is 4.75 eV with the supercell's settings. These values leave out spin–orbit coupling, which hardly changes the ground state's gap. Unless it is said below, a deep level stays put while those edges move, so its depth changes by that edge's shift.", "The formation energies and levels are from single points in our DFT code with r²SCAN, at the same k-point, on the structures that VASP relaxed: the perfect cell's and the defect's at charges of +2, +1 and 0. The elements' energies are our DFT code's too, as the chemical potentials are. The structures, the spins, the orbitals that decide which states count and the relaxation that follows a capture are VASP's. So are r²SCAN's own gap and band edges above, and the energy by which the perfect crystal traps a carrier, which therefore compares only roughly with the energies here.", "The level (+2/0) takes more than one electron at once (negative U), and there the charge +1 lies 0.13 eV higher.", "At a charge of +2, it has 6 O at 2.15 Å, where Ca had 6 O at 2.37 Å. At a charge of 0, it has 6 O at 2.44 Å, where Ca had 6 O at 2.37 Å.", "At a charge of +1 the defect can capture an electron from the conduction-band bottom, which frees 3.04 eV. The atoms then move, by 2.1 amu^½ Å in mass-weighted distance, and give 1.18 eV to phonons, so the emission peaks at 1.86 eV. Of that relaxation, 0.36 eV is the correction for the cell's size, mostly for the ions' polarisation beyond it. The motion and its forces are only those within the cell. By the forces that set off that motion, the phonons' mean energy is 66 meV, and so the Huang–Rhys factor is 18. That makes the band 0.66 eV wide at half its height in the cold, and 0.71 eV at 300 K. The two states' parabolas cross 0.73 eV up, which is the classical barrier to capture without light. Any error in HSE06's gap passes into these energies. This capture is at the level (+1/0), 2.84 eV above the valence-band top and 3.04 eV below the conduction-band bottom. That isn't among the levels above, since the state at a charge of +1 misses being stable by 0.13 eV where it comes nearest. In that state, with one unpaired electron and 43% of the atoms' spin on one Sn, it has 6 O at 2.31 Å, where Ca had 6 O at 2.37 Å. Stiff modes rule the phonons' mean energy, so the Huang–Rhys factor is a lower bound. The electron is taken from its band's edge, though by this method it first traps itself in this crystal, by 0.70 eV, which would lower the zero-phonon line by as much. In our tests in GaN, this method's emission peaks were 0.15 to 0.9 eV too low.", "No run was made at a negative charge, since the search stops where PBEsol shows no level of the defect's own for more electrons, so such a state isn't ruled out.", "O₂ is taken as no richer than at 1000 K and 1 bar, and all else is at 0 K. With the Fermi level less than 2.57 eV above the valence-band top its energy is below zero, so it would form until it had pushed the Fermi level back.", "Only the nearest neighbours are listed, so longer bonds may be left out. HSE06 often makes so wide a gap too narrow, by a few tenths of an eV or, in the widest, by over 2 eV, so levels may lie further from one edge or both than is given, and one just inside the true gap may be missed. The edges' error also passes into the formation energies of charged states, and of those with a shallow or localised carrier."]}, "run_times": {"this_property": ["Our DFT code, r²SCAN single point (10 atoms, 98 k-points): 6 s on 4 vCPUs (AMD EPYC).", "Our DFT code, HSE06 single point (10 atoms, 4×4×4 k-mesh): 11 s on 16 vCPUs (AMD EPYC).", "Our DFT code, r²SCAN single point with band energies (10 atoms, 196 k-points, bands at 4 k-points): 8 s on 4 vCPUs (AMD EPYC).", "Our DFT code, r²SCAN DFPT Γ-point phonons, permittivity and Born charges with their ground state (10 atoms, 98 k-points, further k-points of its own for the field's response): 12 s on 16 vCPUs (AMD EPYC).", "pydefect, finite-size charge corrections, 9 runs: 2 to 3 s each on 4 vCPUs (Intel Xeon), summing to 23 s.", "Our DFT code, r²SCAN single point, 4 runs (80 atoms, 1 k-point): from 35 s to 64 s (spin-polarised, charged cell) on 4 vCPUs (Intel Xeon), summing to 3.2 min.", "Its runs, timed or not, include those on the perfect crystal, and any on an element, but not those behind its hull of competing phases."]}}